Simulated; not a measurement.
{"formula": "RbAuSe2S", "space_group": "C2/c", "property": "band gap", "method": {"name": "HSE06, without phonons or spin–orbit coupling, but for the values that name the coupling", "program": "dft", "known_error": "In our tests on 150 semiconductors to which it gave 1 to 4 eV, HSE06 missed the measured gap by 0.3 eV on average, and was up to about 1 eV too narrow in ionic ones."}, "notes": ["HSE06's band edges were sought on its k-mesh, at points where the ground state's bands lie at or near their edges, and where its own levels pointed to a narrower gap. So a place that symmetry doesn't fix is usually taken from those bands, and is only rough.", "The change that spin–orbit coupling makes to the gap is from HSE06 made self-consistent with it.", "Coordinates of k are in the reciprocal axes of the conventional cell."], "structure": {"cell": {"a": 6.408, "b": 12.514, "c": 7.55, "beta": 107.02}, "sites": [["Rb", "4e", 0, 0.1627, 0.25], ["Au", "4e", 0, 0.4345, 0.25], ["Se", "8f", 0.246, 0.4194, 0.0621], ["S", "4e", 0, 0.8104, 0.25]], "relaxed_in": "r²SCAN+rVV10", "starting_structure": "a calculated one, made by putting other elements into a structure from the Materials Project or the Crystallography Open Database and relaxing it with the learned potential PET-OMat"}, "values": {"band_gap_eV": 2.1, "gap_type": "indirect", "valence_top_at": "near k = (0.4, 1, −0.4)", "conduction_bottom_at": "zone-boundary point k = (0, 1, 0)", "least_direct_gap_eV": 2.31, "least_direct_gap_at": "near k = (0.4, 1, −0.4)", "band_gap_with_spin_orbit_eV": 2.09, "least_direct_gap_with_spin_orbit_eV": 2.27}, "ground_state": {"method": "r²SCAN+rVV10", "program": "dft", "energy_above_hull_meV_per_atom": 62, "band_gap_eV": 1.55, "band_gap_with_spin_orbit_eV": 1.53, "magnetic_order": "none"}, "run_times": {"this_property": ["HSE06 single point with band energies, 2 runs (10 atoms): 8 s (18 k-points, bands at 2 k-points) and 34 s (36 k-points, bands at 6 k-points) on 16 vCPUs.", "HSE06+SOC single point with band energies (10 atoms, 18 k-points, bands at 2 k-points): 47 s on 16 vCPUs (AMD EPYC).", "Together these used 24 vCPU-minutes."]}}